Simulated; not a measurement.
{"formula": "VIrSn", "space_group": "F-43m", "property": "relaxed structure and formation energy", "method": {"name": "r²SCAN", "program": "dft", "known_error": "On alloys and other crystals with few anions or none in our tests, it missed measured formation enthalpies by 0.05 eV per atom and volumes by 1.5% on average. Its competing phases and elements may have used any of our builds. Put on one zero, their energies agreed within 0.13 meV per atom in nine of ten, but about one magnetic run in fifty ended in another state."}, "notes": ["A learned potential took the relaxation's first steps, and DFT finished it. No distortion of lower symmetry was looked for, except any that an order of spins or orbitals brings, so the crystal may be unstable against one.", "The values with spin–orbit coupling rest on a further run, with no atom moved. All the others leave it out.", "The hull is built from a list of measured and predicted phases of these elements, in the same method. Most of those were relaxed by a learned potential and then loosely by DFT, which in a few left the potential's cell as it was.", "In our tests the cohesive energies of 22 transition metals missed by 0.4 eV per atom on average, and a compound carries its elements' errors in proportion.", "The formation energy is relative to bcc V, fcc Ir and grey Sn.", "Our list of phases has no other structure of this formula, so none was compared.", "In an intermetallic compound, boride, carbide or silicide of a transition metal, the gap in r²SCAN can be too wide as well as too narrow."], "caution": "Some of these results are doubtful; see the notes after them.", "values": {"formation_energy_eV_per_atom": -0.398, "energy_above_hull_meV_per_atom": 40, "cohesive_energy_eV_per_atom": 5.42, "band_gap_eV": 0.55, "gap_is_direct": false, "least_direct_gap_eV": 1.25, "density_g_per_cm3": 10.85, "volume_Å3_per_atom": 18.45, "magnetic_order": "none", "formation_energy_with_spin_orbit_eV_per_atom": -0.392, "band_gap_with_spin_orbit_eV": 0.49, "least_direct_gap_with_spin_orbit_eV": 1.13, "dimensions_of_bonding": 3, "is_polar": false, "nearest_neighbours_Å": {"Ir–Sn": 2.62, "V–Ir": 2.62}, "neighbours": {"V": "4 Ir at 2.62 Å and 6 Sn at 3.03 Å", "Ir": "4 V at 2.62 Å and 4 Sn at 2.62 Å", "Sn": "4 Ir at 2.62 Å and 6 V at 3.03 Å"}, "lowest_mixture_of_other_formulas": [{"formula": "IrSn2", "space_group": "Fm-3m", "share_of_atoms": 0.5, "formation_energy_eV_per_atom": -0.298, "structure_is_from": "the Materials Project"}, {"formula": "V3Ir", "space_group": "Pm-3n", "share_of_atoms": 0.333, "formation_energy_eV_per_atom": -0.563, "structure_is_from": "the Materials Project"}, {"formula": "VIr", "space_group": "Cmmm", "share_of_atoms": 0.167, "formation_energy_eV_per_atom": -0.605, "structure_is_from": "the Materials Project"}], "energy_above_that_mixture_meV_per_atom": 40}, "structure": {"cell": {"a": 6.05}, "sites": [["V", "4a", 0, 0, 0], ["Ir", "4c", 0.25, 0.25, 0.25], ["Sn", "4b", 0.5, 0.5, 0.5]], "relaxed_in": "r²SCAN", "before_relaxation": {"source": "a calculated one from the Alexandria database", "space_group": "F-43m", "cell": {"a": 6.09}, "sites": [["V", "4a", 0, 0, 0], ["Ir", "4c", 0.25, 0.25, 0.25], ["Sn", "4b", 0.5, 0.5, 0.5]]}}, "notes_on_the_results": {"notes": ["With a gap as narrow as this crystal's, r²SCAN can put the wrong valley lowest, as it does in Ge.", "No moments survive from a start with parallel spins.", "The band gap is indirect, from L to X. The least direct gap lies at a point near k = (0.9, 0.46, 0). Here k is in the reciprocal axes of the conventional cell."]}, "run_times": {"relaxation_and_ground_state": ["The learned potential PET-OMat, first guess at the structure, which DFT may not use (3 atoms): 10 s on 4 vCPUs (AMD EPYC).", "r²SCAN single point, 4 runs (3 atoms): from 4 s (6×6×6 k-mesh) to 6 s (9×9×9 k-mesh) on 4 vCPUs (AMD EPYC), summing to 21 s.", "r²SCAN relaxation (3 atoms, 7×7×7 k-mesh, 4 steps): 8 s on 4 vCPUs (AMD EPYC).", "r²SCAN single point with band energies, 2 runs (3 atoms, 432 k-points): 6 s (bands at 35 k-points) and 7 s (bands at 85 k-points) on 4 vCPUs (AMD EPYC).", "r²SCAN+SOC single point with band energies (3 atoms, 6×6×6 k-mesh, bands at 9 k-points): 7 s on 4 vCPUs (AMD EPYC).", "Together these used 3.9 vCPU-minutes."]}}